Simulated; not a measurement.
{"formula": "CrAsO4", "space_group": "Pnma", "property": "surface energy and band edges", "of": {"face": "(0 1 0)", "terminations": ["half a plane of Cr, with O at 0.15 Å beneath it as cut", "half a plane of Cr, with O at 0.15 Å beneath it as cut"]}, "method": {"name": "r²SCAN+U (U = 1 eV on Cr) on a slab, with HSE06 for the band edges that are marked so", "program": "dft", "known_error": "Magnets with a gap are untested, and on ten faces of other crystals ionisation energies were on average 0.8 eV too low in r²SCAN and 0.4 eV off in HSE06, and up to 1.7 and 1.1 too low. No slab in those tests had a U."}, "notes": ["The slab was started in the crystal's magnetic order, and no other was tried at the face.", "The band edges are the crystal's own, and leave out the face's states in the gap, which either side may hold.", "The moments are sizes, for each element's outermost atoms, however deep those lie. Each is within a sphere whose radius is about 0.4 of its atom's shortest bond, so a change in that bond at the face changes the value by that alone.", "The cut leaves half of one plane on each side, and a face that ends in a whole plane can have very different values.", "The cut breaks 14.0 Cr–O (1.93 to 2.07 Å) bonds per nm², for the two new faces together.", "The slab's two sides end in the same planes, but their atoms may lie differently, so its energy and stress are their means, and any pair of numbers has one for each.", "With a U, the d or f electrons at a face may have several states, and no other was sought.", "The slab is bare and stoichiometric. A learned potential (PET-OMat) chose its cut and starting positions, from which r²SCAN+U relaxed it, with its middle held. A reconstruction may have been missed.", "The remaining notes are on the crystal's structure and ground state.", "A real form can lie above another if it is made at high pressure or temperature. DFT can also misrank two forms, as r²SCAN puts rutile above anatase, and hcp Co above bcc.", "In our tests on oxides, the gap in r²SCAN with a U missed measured ones by 0.5 eV on average, and was about as often too wide as too narrow.", "r²SCAN+U can choose the wrong magnetic order, or give one to a crystal that really has none."], "caution": "Some of these results are doubtful; see the notes after them.", "values": {"mean_surface_energy_J_per_m2": 1.3, "ionisation_energy_eV": [5.94, 6.02], "electron_affinity_eV": [3.58, 3.67], "ionisation_energy_hse06_eV": [6.85, 6.94], "electron_affinity_hse06_eV": [2.99, 3.08], "filled_surface_states_above_valence_top_eV": 0.14, "empty_surface_states_below_conduction_bottom_eV": 0.91, "mean_tensile_surface_stress_averaged_over_directions_N_per_m": -0.5, "outer_atoms_move_out_from_slab_middle_A": [{"Cr": -0.3}, {"Cr": -0.34}], "moment_within_spheres_of_topmost_atoms_μB": [{"Cr": 2.3}, {"Cr": 2.33}], "their_moment_within_spheres_in_the_crystal_μB": [{"Cr": 2.41}, {"Cr": 2.41}]}, "structure": {"cell": {"a": 8.991, "b": 6.28, "c": 4.778}, "sites": [["Cr", "4a", 0, 0, 0], ["As", "4c", 0.1807, 0.25, 0.4775], ["O", "4c", 0.1144, 0.25, 0.8162], ["O", "4c", 0.3707, 0.25, 0.4125], ["O", "8d", 0.1253, 0.0246, 0.3267]], "relaxed_in": "r²SCAN+U (U = 1 eV on Cr)", "starting_structure": "a calculated one from the Materials Project", "slab": {"atoms": 144, "thickness_A": 18.8, "surface_cell": {"a": 8.99, "b": 9.56, "gamma": 90.0}}}, "ground_state": {"method": "r²SCAN+U", "program": "dft", "energy_above_hull_meV_per_atom": 19, "magnetic_order": "ferromagnetic", "kind_of_order_is_decided_in_this_method": false}, "notes_on_the_results": {"notes": ["Relaxing moves O atoms by up to 1.1 Å, so the values are of a face that has rearranged, and may no longer end as it was cut.", "Another cut of this face gives 1.41 J/m².", "The remaining notes are on the crystal's structure and ground state.", "The crystal lies 19 meV per atom above another structure of this formula, one from our own calculations in space group Pbcn.", "The magnetic order is undecided, since the lowest states are too close to rank with confidence.", "The gap depends on the order: in r²SCAN+U and on the same k-points, another state, with opposed spins and no net moment, has a gap that is 0.28 eV wider."]}, "run_times": {"this_property": ["The learned potential PET-OMat, first guess at the structure, which DFT may not use (24 atoms): 9 s on 4 vCPUs (AMD EPYC).", "The learned potential PET-OMat, screening and relaxations of candidate slabs, 4 runs: from 2.1 min (at most 96 atoms, 1 face) to 12 min (at most 96 atoms, 12 faces) on 16 vCPUs (AMD EPYC), summing to 25 min.", "r²SCAN+U relaxation in a fixed cell, 8 runs (spin-polarised, cell with vacuum): from 45 s (48 atoms, 12 k-points, 6 steps) to 2.6 min (144 atoms, 4 k-points, 6 steps) on 16 vCPUs (AMD EPYC), summing to 11 min.", "r²SCAN+U single point, 17 runs (spin-polarised): from 16 s (24 atoms, 120 k-points) to 20 min (144 atoms, 42 k-points, cell with vacuum) on 16 vCPUs (AMD EPYC), summing to 42 min.", "r²SCAN+U single point (24 atoms, 60 k-points, spin-polarised): 24 s on 4 vCPUs (AMD EPYC).", "r²SCAN+U single point (24 atoms, 50 k-points, spin-polarised): 38 s on 4 vCPUs (Intel Xeon Platinum 8488C).", "r²SCAN+U single point with band energies, 4 runs (spin-polarised, cell with vacuum): from 2.4 min (72 atoms, 10 k-points, bands at 18 k-points) to 7.1 min (144 atoms, 9 k-points, bands at 14 k-points) on 16 vCPUs (AMD EPYC), summing to 15 min.", "r²SCAN+U single point with band energies (24 atoms, 32 k-points, bands at 1 k-point, spin-polarised): 23 s on 4 vCPUs (AMD EPYC).", "HSE06 single point with band energies (24 atoms, 32 k-points, bands at 1 k-point, spin-polarised): 68 s on 16 vCPUs (AMD EPYC).", "HSE06 single point, 4 runs (spin-polarised, cell with vacuum): from 2.9 min (48 atoms, 6 k-points) to 6.4 min (96 atoms, 4 k-points) on 16 vCPUs (AMD EPYC), summing to 17 min.", "Together these used 30 vCPU-hours.", "These runs were for 4 cuts of its faces together."]}}